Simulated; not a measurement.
{"formula": "SnGeSi2", "space_group": "I-42d", "property": "electric field gradients and quadrupole couplings", "method": {"name": "r²SCAN", "program": "dft", "known_error": "In our tests on 74 crystals, 83 quadrupole couplings of various elements lay typically 10% from the measured ones, and within 25% four times in five, though small ones can be far off."}, "notes": ["The gradients are for atoms at rest. Vzz is the tensor's principal value of largest size. A coupling is the size of eQVzz/h, for the isotope's tabulated quadrupole moment Q (Stone, IAEA, INDC(NDS)-0833, 2021).", "Spin–orbit coupling is left out, which can move the gradients at and beside Sn. In our tests it moved some heavy elements' by next to nothing, and Bi's in Bi₂Se₃ by over half."], "caution": "Some of these results are doubtful; see the notes after them.", "values": {"sites": {"Sn": {"Vzz_1e21_V_per_m2": 1.01, "asymmetry": 0.0}, "Ge": {"Vzz_1e21_V_per_m2": -0.086, "asymmetry": 0.0, "Vzz_axis": "along c", "isotope": "73Ge", "quadrupole_coupling_size_MHz": 0.406, "highest_NQR_line_MHz": 0.068}, "Si": {"Vzz_1e21_V_per_m2": -0.12, "asymmetry": 0.82}}}, "structure": {"cell": {"a": 5.788, "c": 11.509}, "sites": [["Sn", "4a", 0, 0, 0], ["Ge", "4b", 0, 0, 0.5], ["Si", "8d", 0.2765, 0.25, 0.125]], "relaxed_in": "r²SCAN", "starting_structure": "a calculated one from the Alexandria database"}, "ground_state": {"method": "r²SCAN", "program": "dft", "energy_above_hull_meV_per_atom": 99, "magnetic_order": "none"}, "notes_on_the_results": {"notes": ["By Löwdin's projections, Ge's p orbital along the axis of Vzz holds 0.93 electrons, and the two across it 0.93 each on average. These counts move charge from anions to cations, so they compare only between sites with like neighbours, and to about 0.03 electron. In our tests an imbalance of under 0.2 electron followed the gradient poorly.", "Where the asymmetry is near 1, Vzz's sign and axis say little.", "The remaining notes are on the crystal's structure and ground state.", "At its size, the gap in r²SCAN is typically 20 to 40% too narrow, by our tests, and can be under half the real one."]}, "run_times": {"this_property": ["r²SCAN single point with electric field gradients (8 atoms, 200 k-points): 8 s on 4 vCPUs (AMD EPYC).", "r²SCAN single point (8 atoms, 200 k-points): 10 s on 4 vCPUs (AMD EPYC).", "Together these used 72 vCPU-seconds."]}}